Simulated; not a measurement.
{"formula": "C10H8N6O4Tl2", "space_group": "P2_1/c", "property": "orbital make-up of the electronic states", "method": {"name": "r²SCAN+rVV10, with Löwdin's projections of the states", "program": "our DFT code", "known_error": "In our tests on 61 crystals, our DFT code and VASP agreed within 0.05 eV on a centre and 1 point on a share nine times in ten, but another choice of orbitals often changes a share by 10 to 60% of itself, and typically moves a centre by 0.1 eV, or by 0.3 for an early metal's d and 0.7 for a metal's p."}, "notes": ["Our DFT code projects the states on free atoms' orbitals, made orthogonal by Löwdin's method, and our own script averages over energy, so counts and shares are approximate.", "A shell's centre is the mean energy of the middle 80% of its filled states, over all its element's atoms, and its marks are the means around their 10% and 90% points. Its count includes its share of the bonds, so a formally empty shell has one too.", "What a shell has below the lowest energy that is counted, as in the 2s bands of N, O and F, is left out, so its count can be short.", "Energies are from the valence-band top, and states are counted down to −12 eV, or −17 for Tl 6s. A shell may have gaps between its marks, so its centre is a mean and needn't be a level. Weight in a distant band can pull a mark far out, and the centre too.", "The shares of the highest filled and the lowest empty state are means over any states that are degenerate with them. Those within 0.3 eV can differ, since a flatter band nearby can outweigh that state.", "The rest of the states lies in shells that aren't named, such as most elements' outer s, or in no orbital, as between the atoms.", "These states are calculated without spin–orbit coupling, which would split Tl 6p.", "The remaining notes are on the crystal's structure and ground state.", "The gap in r²SCAN+rVV10 is typically 20 to 30% too narrow, by our tests."], "structure": {"cell": {"a": 4.263, "b": 13.618, "c": 11.711, "beta": 102.07}, "sites": [["Tl", "4e", 0.2305, 0.1406, 0.4631], ["C", "4e", 0.0629, 0.7108, 0.7811], ["C", "4e", 0.2259, 0.6283, 0.7459], ["C", "4e", 0.3385, 0.6446, 0.6362], ["C", "4e", 0.4272, 0.0984, 0.0275], ["C", "4e", 0.4294, 0.5252, 0.378], ["O", "4e", 0.136, 0.5468, 0.901], ["O", "4e", 0.2854, 0.7282, 0.5924], ["N", "4e", 0.0795, 0.2245, 0.19], ["N", "4e", 0.2519, 0.5464, 0.8074], ["N", "4e", 0.4837, 0.5749, 0.5833], ["H", "4e", 0.1657, 0.098, 0.0149], ["H", "4e", 0.1673, 0.5314, 0.3594], ["H", "4e", 0.4869, 0.0414, 0.2014], ["H", "4e", 0.4857, 0.6712, 0.4451]], "relaxed_in": "r²SCAN+rVV10", "starting_structure": "a measured one from the Crystallography Open Database"}, "values": {"filled_shells": {"Tl 6s": {"electrons_per_atom": 1.9, "centre_eV": -3.23, "lower_mark_eV": -6.2, "upper_mark_eV": -1.3}, "Tl 6p": {"electrons_per_atom": 0.5, "centre_eV": -4.14, "lower_mark_eV": -7.7, "upper_mark_eV": -0.2}, "C 2p": {"electrons_per_atom": 2.4, "centre_eV": -5.74, "lower_mark_eV": -9.4, "upper_mark_eV": -2.5}, "O 2p": {"electrons_per_atom": 4.5, "centre_eV": -3.72, "lower_mark_eV": -7.6, "upper_mark_eV": -0.5}, "N 2p": {"electrons_per_atom": 3.1, "centre_eV": -4.53, "lower_mark_eV": -8.1, "upper_mark_eV": -1.0}, "H 1s": {"electrons_per_atom": 0.7, "centre_eV": -5.63, "lower_mark_eV": -9.2, "upper_mark_eV": -3.0}}, "shares_within_0.3_eV_of_the_valence_band_top_percent": {"O 2p": 52, "N 2p": 21, "Tl 6s": 8, "C 2p": 5, "Tl 6p": 5, "the rest": 9}, "shares_within_0.3_eV_of_the_conduction_band_bottom_percent": {"N 2p": 50, "O 2p": 22, "C 2p": 22, "Tl 6p": 2, "H 1s": 1, "the rest": 3}, "shares_of_the_highest_filled_state_percent": {"O 2p": 54, "N 2p": 19, "Tl 6s": 10, "Tl 6p": 4, "C 2p": 4, "the rest": 8}, "shares_of_the_lowest_empty_state_percent": {"N 2p": 49, "O 2p": 24, "C 2p": 22, "Tl 6p": 2, "H 1s": 1, "the rest": 4}}, "ground_state": {"method": "r²SCAN+rVV10", "program": "our DFT code", "energy_above_hull_meV_per_atom": 363, "magnetic_order": "none"}, "run_times": {"this_property": ["Our DFT code, r²SCAN+rVV10 single point with density of states (60 atoms, 54 k-points, 260-point k-mesh for the density of states): 2.0 min on 16 vCPUs (AMD EPYC)."]}}